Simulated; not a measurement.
{"formula": "Sc2Fe2C3", "space_group": "C2/m", "property": "relaxed structure and formation energy", "method": {"name": "r²SCAN", "program": "dft", "known_error": "On magnetic metals in our tests, it missed measured formation enthalpies by 0.08 eV per atom and volumes by 2% on average. Its competing phases and elements may have used any of our builds. Put on one zero, their energies agreed within 0.13 meV per atom in nine of ten, but about one magnetic run in fifty ended in another state."}, "notes": ["A learned potential took the relaxation's first steps, and DFT finished it. No distortion of lower symmetry was looked for, except any that an order of spins or orbitals brings, so the crystal may be unstable against one.", "The hull is built from a list of measured and predicted phases of these elements, in the same method. Most of those were relaxed by a learned potential and then loosely by DFT, which in a few left the potential's cell as it was.", "In our tests the cohesive energies of 22 transition metals missed by 0.4 eV per atom on average, and a compound carries its elements' errors in proportion.", "The states at the Fermi level are averaged over about 0.1 eV.", "A label such as C1 counts that element's sites, in the structure's order.", "The formation energy is relative to hcp Sc (ferromagnetic in r²SCAN, unlike the real metal; the moments lower that metal by about 40 meV per Sc atom), ferromagnetic bcc Fe and graphite.", "Our list of phases has no other structure of this formula, so none was compared.", "r²SCAN puts the magnetic metals Cr, Fe and Co too low in energy beside many of their compounds, so one that has been made can seem unstable, most of all where that element is among its competing phases. In our tests, the formation energies of CoSb, Co₂P, Zr₂Co, HfCo₂, FeGe, FeSi and Cr₃Si lay about 0.1 to 0.2 eV per atom above measured ones, but those of Pt's alloys with Cr or Fe (CrPt₃, FePt, FePt₃ and Fe₃Pt) lay about as far below.", "r²SCAN can give a metal moments that are too large, or that the real one lacks, and can choose the wrong order."], "caution": "Some of these results are doubtful; see the notes after them.", "structure": {"cell": {"a": 10.084, "b": 3.248, "c": 5.182, "beta": 107.7}, "sites": [["Sc", "4i", 0.3856, 0, 0.6919], ["Fe", "4i", 0.1516, 0, 0.8759], ["C", "2a", 0, 0, 0], ["C", "4i", 0.2837, 0, 0.2418]], "relaxed_in": "r²SCAN", "before_relaxation": {"source": "a calculated one from the Alexandria database", "space_group": "C2/m", "cell": {"a": 9.718, "b": 3.262, "c": 5.278, "beta": 107.23}, "sites": [["Sc", "4i", 0.3883, 0, 0.686], ["Fe", "4i", 0.1561, 0, 0.8866], ["C", "2a", 0, 0, 0], ["C", "4i", 0.2868, 0, 0.245]]}}, "values": {"formation_energy_eV_per_atom": -0.274, "energy_above_hull_meV_per_atom": 106, "cohesive_energy_eV_per_atom": 6.02, "band_gap_eV": 0.0, "states_at_fermi_level_per_eV_per_atom": 0.33, "unenhanced_sommerfeld_coefficient_mJ_per_K2_per_mol_of_atoms": 0.79, "density_g_per_cm3": 4.88, "volume_Å3_per_atom": 11.55, "magnetic_order": "antiferromagnetic", "kind_of_order_is_decided_in_this_method": true, "net_moment_μB_per_formula_unit": 0.0, "dimensions_of_bonding": 3, "is_polar": false, "nearest_neighbours_Å": {"Fe–C": 1.83, "Sc–C": 2.24}, "neighbours": {"Sc": "5 C (1 at 2.24, 2 at 2.32 and 2 at 2.45 Å), 7 Fe at 2.80 to 3.28 Å and 6 Sc at 3.25 to 3.47 Å [2 more C at 3.25 to 3.31 Å]", "Fe": "4 C (1 at 1.83, 2 at 1.92 and 1 at 1.96 Å), 2 Fe at 2.58 Å and 7 Sc at 2.80 to 3.28 Å [2 more Fe at 3.25 Å]", "C1": "2 Fe at 1.83 Å (180° apart) and 4 Sc at 2.32 Å", "C2": "3 Fe (2 at 1.92 and 1 at 1.96 Å) and 3 Sc (1 at 2.24 and 2 at 2.45 Å)"}, "lowest_mixture_of_other_formulas": [{"formula": "Sc3FeC4", "space_group": "Immm", "share_of_atoms": 0.762, "formation_energy_eV_per_atom": -0.499, "structure_is_from": "the Materials Project"}, {"formula": "Fe", "share_of_atoms": 0.191}, {"formula": "C", "share_of_atoms": 0.048}], "energy_above_that_mixture_meV_per_atom": 106}, "notes_on_the_results": {"notes": ["Through its 5 C, Sc shares edges with 5 Sc and 3 Fe, and corners with 2 Sc (Sc–C–Sc 180°) and 7 Fe. Through its 4 C, Fe shares edges with 3 Sc and 2 Fe, and corners with 7 Sc and 3 Fe (Fe–C–Fe 116 to 180°).", "The relaxed crystal is itself among the listed phases, one from Alexandria.", "In its magnetic order, a distortion shifts atoms by up to 0.02 Å, which is averaged out in the structure that is given."]}, "run_times": {"relaxation_and_ground_state": ["The learned potential PET-OMat, first guess at the structure, which DFT may not use (7 atoms): 10 s on 4 vCPUs (AMD EPYC).", "r²SCAN single point, 16 runs (7 atoms): from 7 s (432 k-points, light settings) to 29 s (432 k-points, spin-polarised, light settings) on 4 vCPUs, summing to 4.3 min.", "r²SCAN single point, 29 runs: from 5 s (7 atoms, 1,200 k-points) to 80 s (28 atoms, 384 k-points, spin-polarised) on 16 vCPUs, summing to 9.6 min.", "r²SCAN relaxation, 10 runs: from 7 s (7 atoms, 525 k-points, 6 steps) to 46 s (28 atoms, 126 k-points, spin-polarised, 10 steps) on 16 vCPUs, summing to 5.1 min.", "r²SCAN single point with band energies (28 atoms, 384 k-points, bands at 234 k-points, spin-polarised): 64 s on 16 vCPUs (AMD EPYC).", "Together these used 4.5 vCPU-hours."]}}